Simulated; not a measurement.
{"material": "amorphous Ge₀.₇Y₀.₃O₁.₈₅ on GaN", "family": "amorphous insulators on GaN and silicon carbide", "design": {"channel": "GaN", "host": "Ge", "guest": "Y", "share": 0.3, "nitrogen": 0}, "what": "band alignment of amorphous Ge₀.₇Y₀.₃O₁.₈₅ on GaN(0001)", "method": "The line-up is the mean of 10 stacks in r²SCAN, and the insulator's edges are the median of 6 vibrating cells in dielectric-dependent PBE0. All were quenched with the learned potential PET-MAD. The channel's edges are HSE06's, with spin–orbit coupling. The code is our DFT code, but for the channel's lattice and spin–orbit shift and the permittivity, which are VASP's. The interfaces are abrupt, with no interlayer. A stack has a gap if r²SCAN gives it over 0.3 eV at its one k-point. The others are averaged in, and the barriers are unsound if they are the majority. The optical permittivity is from r²SCAN in VASP.", "check_against_measurements": {"summary": "Barriers for holes were compared with 18 photoemission values from three groups, mostly of simple oxides on GaN. A change of insulator within one group's values was 0.63 eV off, against 1.03 eV for predicting no change, but among the metal oxides alone it was hardly better than predicting no change. Barriers for electrons failed the same check (1.6 eV off, no better than no change), and oxynitrides, the interface's own dipole and the other properties are unchecked.", "properties": {"barrier for holes": {"bar": "missed, with an error in a change of 0.63 eV, where 0.5 was allowed and predicting no change gives 1.03", "least_change_taken_as_resolved": "0.65 eV"}}, "failed": {"barrier for electrons": "an error in a change of 1.63 eV, against a bar of 0.50 and 1.60 for predicting no change"}}, "known_limit": "Against 12 measured cases on GaN and SiC, ten of this method's conduction edges were within about 0.8 eV, as often high as low. MgO's was about 3 eV too low, and that of an oxide of Al and Ti 1.5 eV too high. So a change in the barrier for electrons between insulators was no better than predicting none.", "caveats": ["By our own rule, a cell is partly crystallised if its cations' strongest Bragg peak is over half a perfect crystal's. Glassy ones have 0.15 to 0.4 of it, and some lie between.", "The hybrid's gaps of these glasses can miss those of real films by about 2 eV either way. Silica's is 9.9 eV against a measured 8.9 (Afanas'ev and Stesmans, 2000), and MgO's barriers on GaN are 2.3 eV for holes and 0.1 for electrons, against a measured 1.2 and 2.8 (Supardan and colleagues, 2019)."], "percent_of_stacks_with_a_gap": 100.0, "channel_gap_ev": 3.154, "values": {"electron_barrier_ev": 1.374, "hole_barrier_ev": 1.541, "insulator_gap_ev": 6.07, "density_g_cm3": 4.26, "optical_permittivity": 3.025}, "standard_errors_of_sampling": {"electron_barrier_ev": 0.141, "hole_barrier_ev": 0.129, "insulator_gap_ev": 0.175, "density_g_cm3": 0.089, "optical_permittivity": 0.051}, "partly_crystallised_but_counted_with_the_rest": {"stacks": "0 of 10", "cells_of_the_glass": "0 of 6"}, "definitions": "The barrier for holes is the channel's valence edge less the insulator's, and that for electrons is the insulator's conduction edge less the channel's. By our own rule, the glass's valence edge passes over one filled level for every 20 anions, which in oxides usually puts it 0.2 to 0.7 eV under the highest, and with nitrogen can put it further. Its conduction edge passes over up to as many empty levels that are spread over fewer than ten atoms.", "run_times": ["r²SCAN and HSE06 on the channel's crystal in our DFT code (4 atoms): 11 s on 16 vCPUs (Intel Xeon).", "melt, quench and vibrations of the glass with PET-MAD, 6 runs (114 atoms): 2,127 to 2,451 s each on 4 vCPUs (AMD EPYC).", "r²SCAN relaxation of the glass in our DFT code, 6 runs (114 atoms): 154 to 641 s each on 16 vCPUs (AMD EPYC).", "levels of the glass in our DFT code, once with HSE06 and twice with dielectric-dependent PBE0, 6 runs (114 atoms): 334 to 1,002 s each on 16 vCPUs (AMD EPYC, Intel Xeon).", "melt and quench of the insulator on the channel with PET-MAD, 10 runs (291 atoms): 1,271 to 1,868 s each on 16 vCPUs (AMD EPYC).", "r²SCAN relaxation of the stack in our DFT code, 10 runs (381 atoms): 328 to 844 s each on 16 vCPUs (AMD EPYC, Intel Xeon)."]}